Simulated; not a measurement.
{"formula": "Hf3N4", "space_group": "I-43d", "property": "point defect", "of": {"defect": "interstitial Hf"}, "method": {"name": "HSE06 supercell at one k-point, with the atoms held where r²SCAN left them after a search in PBEsol, and corrected for its size", "program": "VASP 6.6.1, with our DFT code for the band gap and the permittivities, and pydefect 0.10.1 for the correction", "known_error": "This sort of defect wasn't checked systematically, but donors' levels deeper than 0.1 eV were 0.3 eV from measured ones on average, and anion vacancies' 0.5 eV."}, "notes": ["Where Hf has a partly filled d or f shell, its levels are less sure, since its structures and spins are r²SCAN's, and a hybrid too can misplace such a shell.", "Each charge's spin was chosen in PBEsol, at a k-point that splits degenerate levels, so a higher one may be the true one. Only the nearest neighbours are listed, so longer bonds may be left out.", "The remaining notes are on the crystal's structure and ground state.", "The measured crystal that matches it was made under high pressure, and may be only metastable at normal pressure.", "A real form can lie above another if it is made at high pressure or temperature. DFT can also misrank two forms, as r²SCAN puts rutile above anatase, and hcp Co above bcc.", "The gap in r²SCAN is typically 20 to 30% too narrow, by our tests.", "With spin–orbit coupling a gap in r²SCAN is usually too narrow, so it needn't be nearer the real one than the gap without."], "caution": "Some of these results are doubtful; see the notes after them.", "structure": {"cell": {"a": 6.708}, "sites": [["Hf", "12a", 0.375, 0, 0.25], ["N", "16c", 0.0649, 0.0649, 0.0649]], "relaxed_in": "r²SCAN", "starting_structure": "a measured one from the Crystallography Open Database"}, "values": {"host_band_gap_eV": 1.95, "stable_charges": null, "transition_levels": [{"charges": "+4/+2", "above_valence_band_eV": 0.88, "below_conduction_band_eV": 1.07}, {"charges": "+2/+1", "above_valence_band_eV": 1.87, "below_conduction_band_eV": 0.08}, {"charges": "+1/-1", "above_valence_band_eV": null, "below_conduction_band_eV": null}]}, "ground_state": {"method": "r²SCAN", "program": "our DFT code", "energy_above_hull_meV_per_atom": 87, "magnetic_order": "none"}, "notes_on_the_results": {"notes": ["Charges from +4 to −2 were calculated, in a supercell of 56 atoms whose images lie 9.5 Å apart. There, at one mean-value k-point, away from Γ, VASP relaxed 18 defect structures with PBEsol, and then, with r²SCAN, the best at each charge that the defect held. A relaxation stops, often at its first step in the second functional, once it is predicted to gain under 4 meV more in the first or 8 meV in the second, and that gain is counted. One that runs out of steps may have up to 50 meV left. The size correction (after Kumagai and Oba) uses a static permittivity of 41.", "VASP then ran HSE06 on seven of the defect's structures and on the perfect cell, with the atoms held. Those are the states that were stable in r²SCAN or might become so, and the hybrid hasn't tested any other charge. The valence-band top is the perfect cell's highest level, moved by r²SCAN's step from its k-point to the true top, and the gap of 1.9 eV is HSE06's by our DFT code. These values leave out spin–orbit coupling, which narrows the ground state's gap by 0.11 eV.", "At a charge of 0 it was run only without spin, between two states that have spin. So a lower state there may have been missed, and the level that skips it isn't settled.", "As the Fermi level rises through the gap, the defect's charge seems to go from +4 to +2, then +1, then −1. (+4/+2) lies 0.88 eV above the valence-band top and 1.07 eV below the conduction-band bottom. It takes more than one electron at once (negative U), and there the charge +3 lies 0.35 eV higher. (+2/+1) lies 1.87 eV above the valence-band top and 0.08 eV below the conduction-band bottom. (+1/−1) isn't settled, and came out 1.90 eV above the valence-band top and 0.05 eV below the conduction-band bottom. It takes more than one electron at once, but there the charge 0 lies 0.05 eV higher, so near that a negative U isn't shown.", "Counting from the valence-band top, the study from r²SCAN's energies, in the same gap, has (+4/+2) at 0.89 eV; (+2/+1) at 1.79 eV; (+1/−1) at 1.86 eV. Not all of that study's levels are settled.", "At a charge of +4, it has 5 N at 1.83 to 2.21 Å, and one Hf atom has moved 1.1 Å away from it. At a charge of +2, it has 4 N at 1.97 to 2.29 Å, and one Hf atom has moved 1.2 Å away from it. At a charge of +1, with one unpaired electron and 46% of the atoms' spin on two Hf, it has 4 N at 1.97 to 2.28 Å, and one Hf atom has moved 1.2 Å away from it. At a charge of −1, with one unpaired electron and 48% of the atoms' spin on three Hf, it has 4 N at 1.97 to 2.40 Å and 1 Hf at 2.39 Å, and one Hf atom has moved 1.3 Å away from it.", "The remaining notes are on the crystal's structure and ground state.", "The crystal lies 87 meV per atom above another structure of this formula, one from OQMD in space group C2/m."]}, "run_times": {"this_property": ["Our DFT code, HSE06 single point with band energies (14 atoms, 5×5×5 k-mesh, bands at 1 k-point): 54 s on 16 vCPUs (AMD EPYC).", "Our DFT code, r²SCAN single point with band energies (14 atoms, 5×5×5 k-mesh, bands at 4 k-points): 10 s on 4 vCPUs (AMD EPYC).", "Our DFT code, r²SCAN DFPT Γ-point phonons, permittivity and Born charges with their ground state (14 atoms, 6×6×6 k-mesh, further k-points of its own for the field's response): 65 s on 16 vCPUs (AMD EPYC).", "pydefect, finite-size charge corrections, 27 runs: 2 to 3 s each on 4 vCPUs, summing to 68 s.", "Its runs, timed or not, include those on the perfect crystal, and the semilocal search for the defect's structures."]}}